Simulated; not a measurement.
{"formula": "BaCF", "space_group": "C2/m", "property": "surface energy and band edges", "of": {"face": "(0 0 1)", "termination": "F, with Ba at 0.91 Å beneath it as cut"}, "method": {"name": "r²SCAN on a slab, with HSE06 for the band edges that are marked so", "program": "dft", "known_error": "In our tests on ten faces, ionisation energies were on average 0.4 eV off in HSE06 and 0.8 in r²SCAN, and up to 1.1 and 1.7 too low (MgO), and seven faces' affinities 0.3 and 0.4 eV off on average, and up to 0.9 and 1.2; the surface energy is untested."}, "notes": ["The cut breaks 11.8 Ba–F (2.65 Å) bonds per nm², for the two new faces together.", "The slab is bare and stoichiometric. A learned potential (PET-OMat) chose its cut and starting positions, from which r²SCAN relaxed it, with its middle held. A reconstruction may have been missed.", "The remaining notes are on the crystal's structure and ground state.", "The gap in r²SCAN is typically 20 to 30% too narrow, by our tests."], "structure": {"cell": {"a": 7.715, "b": 4.382, "c": 7.659, "beta": 94.78}, "sites": [["Ba", "4i", 0.1488, 0, 0.2665], ["C", "4i", 0.4602, 0, 0.068], ["F", "4i", 0.176, 0, 0.6139]], "relaxed_in": "r²SCAN", "starting_structure": "a calculated one from the Alexandria database", "slab": {"atoms": 18, "thickness_A": 22.9, "surface_cell": {"a": 4.38, "b": 4.44, "gamma": 119.6}}}, "values": {"surface_energy_J_per_m2": 0.37, "ionisation_energy_eV": 4.78, "electron_affinity_eV": 1.2, "ionisation_energy_hse06_eV": 5.47, "electron_affinity_hse06_eV": 0.88, "gap_at_face_eV": 3.58, "tensile_surface_stress_averaged_over_directions_N_per_m": 1.0, "outer_atoms_move_out_from_slab_middle_A": {"F": -0.11}}, "ground_state": {"method": "r²SCAN", "program": "dft", "energy_above_hull_meV_per_atom": 28, "magnetic_order": "none"}, "run_times": {"this_property": ["The learned potential PET-OMat, first guess at the structure, which DFT may not use (6 atoms): 16 s on 4 vCPUs (Intel Xeon).", "The learned potential PET-OMat, screening and relaxations of candidate slabs, 3 runs (at most 128 atoms): from 35 s (1 face) to 3.1 min (13 faces) on 16 vCPUs (AMD EPYC), summing to 4.8 min.", "r²SCAN relaxation in a fixed cell, 5 runs (cell with vacuum): from 6 s (18 atoms, 16 k-points, 2 steps) to 23 s (30 atoms, 8 k-points, 8 steps) on 16 vCPUs (AMD EPYC), summing to 78 s.", "r²SCAN relaxation in a fixed cell (12 atoms, 16 k-points, cell with vacuum, 6 steps): 19 s on 4 vCPUs (AMD EPYC).", "r²SCAN single point, 3 runs (15 k-points, cell with vacuum): from 12 s (30 atoms) to 21 s (42 atoms) on 16 vCPUs (AMD EPYC), summing to 49 s.", "r²SCAN single point, 9 runs: from 6 s (12 atoms, 9 k-points, cell with vacuum) to 27 s (24 atoms, 15 k-points, cell with vacuum) on 4 vCPUs (AMD EPYC), summing to 2.2 min.", "r²SCAN single point with band energies, 3 runs (cell with vacuum): from 12 s (18 atoms, 25 k-points, bands at 34 k-points) to 47 s (36 atoms, 15 k-points, bands at 32 k-points) on 16 vCPUs (AMD EPYC), summing to 1.7 min.", "r²SCAN single point with band energies, 2 runs (6 atoms, bands at 1 k-point): 4 s (64 k-points) and 6 s (50 k-points) on 4 vCPUs (AMD EPYC).", "HSE06 single point with band energies (6 atoms, 50 k-points, bands at 3 k-points): 8 s on 16 vCPUs (AMD EPYC).", "HSE06 single point, 3 runs (cell with vacuum): from 11 s (12 atoms, 9 k-points) to 43 s (24 atoms, 9 k-points) on 16 vCPUs, summing to 94 s.", "Together these used 2.9 vCPU-hours.", "These runs were for 3 cuts of its faces together."]}}